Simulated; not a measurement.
{"fragment": "SiHF3", "formula": "SiHF3", "face": "CoSi(100)", "about": "Part of a network of reactions for the thermal atomic layer deposition of CoSi on itself. The slab was cut from the crystal at rev-vdW-DF2's lattice (a = 4.419 Å), and is 7.5 Å thick, with its lowest 50% of atoms held and Co and Si outermost. In rev-vdW-DF2 it had the lowest surface energy, by only 1 to 3%, of 29 endings of 6 low-index faces that aren't polar, each in its smallest cell, at chemical potentials midway between those of the film's equilibria with its two neighbouring solids. In rev-vdW-DF2's tests of this slab with Cl, CO and an adatom, a finer k-mesh than the energies' moved an energy of adsorption by up to 0.008 eV (0.5%), a wider cell (where the site was the same) by 0.005 eV (0.3%), and more held layers by 0.01 eV (0.7%), where the percentages are of those energies' mean size. The clean slab has no moment in rev-vdW-DF2, but r²SCAN+rVV10 has a magnetic state that is 20 meV an atom lower, which isn't used.", "method": "Plane-wave PAW DFT. rev-vdW-DF2 made the structures and vibrations, from starts that learned potentials proposed, and r²SCAN+rVV10, optB88-vdW and RPBE are single points on those structures. optB88-vdW is close kin to rev-vdW-DF2, so their agreement shows little, and RPBE has no dispersion, so it binds large fragments too weakly. A star marks what is adsorbed. Each fragment is alone in its cell on a clean face, where a film that grows is crowded and rough. Energies are electronic, with no zero-point energy unless they say so. The slab is Co48Si48, with its lowest 48 atoms held, in a cell of 1.17 nm² by 25 Å, with a dipole correction. Its k-mesh is 2×2 shifted for structures and 3×3 for energies, which are extrapolated from a Gaussian smearing of 0.2 eV. Each energy had a search for lower electronic states. rev-vdW-DF2's also tested for a magnet, and the other methods have spin only where it found one. Free molecules and solids were relaxed in rev-vdW-DF2 too, in cells and meshes of their own, and each method has one cutoff for them and the slab. Atoms count as bonded within 1.22 times the sum of their covalent radii plus 0.1 Å, and hollows of different stacking aren't told apart. Wavenumbers are with the slab held still, so by the reduced mass the stretch of a bond to one of its atoms is too low, by up to about half where that atom is much the lighter.", "search": "The learned potential PET-MAD relaxed 112 starts, which were made by bringing the free molecule down onto the face, and as that could put its centre on the slab, 48 more that were docked. It then tried 64 changes to the lowest. Another learned potential relaxed 144 more starts. DFT relaxed 4 of the proposed structures.", "known_errors": ["Against 9 binding energies of H, O and small molecules on Ru, Rh and Ir, derived from measurements, the mean absolute error was 0.33 eV (29% of the mean size) in rev-vdW-DF2, 0.49 (43%) in r²SCAN+rVV10, 0.33 (29%) in optB88-vdW and 0.29 (25%) in RPBE. In rev-vdW-DF2, all of them were too strong. RPBE's error is mostly that of NH₃ and two alkanes, which it binds too weakly or not at all. In rev-vdW-DF2, 7 differences between them of over 0.2 eV (0.61 on average) were 25% off, and 100% had the right sign. So rev-vdW-DF2 missed our pass mark (0.2 eV and 25%, with differences under 50% off and 85% right in sign). Trends between faces are barely tested. No measured case had a halogen, a precursor or a large ligand, or was on Mo or a compound.", "A random 75 early fragments were searched again, about three times as hard and from another seed. In rev-vdW-DF2 that found a state over 0.1 eV lower (3% of a mean formation energy) in 6 of them, by at most 0.8 eV. The larger ones among them had had about 50 to 65 starts on PET-MAD, where later ones have 112."], "first_starts_that_became_something_else_on_PET-MAD": {"SiF3* + H*": 10}, "adsorption_energy_eV": {"reaction": "SiHF3(g) → SiHF3*", "rev-vdW-DF2": -1.18, "r²SCAN+rVV10": -1.43, "optB88-vdW": -1.15, "RPBE": -0.6, "range": "0.83 eV, 76% of their mean size (0.28 eV without RPBE)", "signs": "agree"}, "formation_energy_eV": {"reaction": "3 HF(g) + SiH4(g) → SiHF3* + 3 H2(g)", "rev-vdW-DF2": -5.09, "r²SCAN+rVV10": -5.59, "optB88-vdW": -5.22, "RPBE": -4.12, "range": "1.47 eV, 29% of their mean size (0.50 eV without RPBE)", "signs": "agree"}, "desorption": {"about": "Whole, by detailed balance with an ideal gas, assuming that every collision sticks with no barrier, on 15 sites a nm². It may react sooner. The adsorbate's atoms vibrate harmonically on a rigid slab, with imaginary modes and those under 50 cm⁻¹ raised to that, which understates the entropy of what is loosely bound.", "°C": [200, 300, 400], "rev-vdW-DF2_zero_point_change_on_adsorbing_eV": -0.02, "free_energy_of_adsorption_at_10_Pa_eV": {"rev-vdW-DF2": [0.02, 0.26, 0.5], "r²SCAN+rVV10": [-0.24, 0.0, 0.24], "optB88-vdW": [0.05, 0.29, 0.53], "RPBE": [0.59, 0.83, 1.07]}, "log10_rate_constant_per_s": {"rev-vdW-DF2": [4.1, 6.2, 7.6], "r²SCAN+rVV10": [1.4, 3.9, 5.7], "optB88-vdW": [4.4, 6.4, 7.8], "RPBE": [10.2, 11.2, 11.9], "range": [8.8, 7.3, 6.2], "range_without_RPBE": [3.0, 2.5, 2.1]}}, "in_rev-vdW-DF2": {"bonded": "Si to 1 Co; H to 1 Co", "bonds_to_the_slab_Å": {"Si2–Co(s)": [2.24], "H3–Co(s)": [1.51]}, "own_bonds_Å": {"F1–Si2": 1.62, "Si2–H3": 1.86, "Si2–F4": 1.61, "Si2–F5": 1.61}, "bader_charge_e": -0.19, "bader_charges_e": {"F1": -0.86, "Si2": 2.61, "H3": -0.23, "F4": -0.85, "F5": -0.85}, "work_function_eV": {"clean": 4.79, "with_it": 5.53}, "d_band_centre_of_the_bonded_atoms_when_clean_eV": -1.05, "largest_move_of_a_slab_atom_Å": 0.18, "wavenumbers_cm-1": "33 45 50 172 181 184 301 305 425 501 730 793 833 867 1899", "poses_and_their_eV_above_it_on_the_structures_mesh": [["Si to 1 Co; H to 1 Co", 0.0], ["Si to 1 Co; H to 1 Co", 0.07]], "structure_Å": "F1 0.00 0.00 2.40; Si2 1.07 1.20 2.22; H3 2.16 2.41 1.31; F4 0.37 2.40 3.04; F5 2.30 0.72 3.14; Co(s) 1.57 1.72 0.10"}, "run_times": ["a search for a fragment's poses with the learned potential PET-MAD (101 atoms): 878 s on 16 vCPUs (AMD EPYC).", "relaxations with a learned potential, and not DFT (101 atoms): 17 s on one shared H100.", "rev-vdW-DF2 relaxation of a slab, 5 runs (96 to 101 atoms): 26 to 226 s each on 16 vCPUs (AMD EPYC, Intel Xeon).", "rev-vdW-DF2 single point on a slab, with a search for lower electronic states, 3 runs (96 to 101 atoms): 18 to 1,675 s each on 16 vCPUs (AMD EPYC, Intel Xeon).", "r²SCAN+rVV10 single point on a slab, with a search for lower electronic states, 2 runs (96 to 101 atoms): 166 to 173 s each on 16 vCPUs (AMD EPYC).", "optB88-vdW single point on a slab, with a search for lower electronic states, 2 runs (96 to 101 atoms): 42 to 145 s each on 16 vCPUs (AMD EPYC, Intel Xeon).", "RPBE single point on a slab, with a search for lower electronic states, 2 runs (96 to 101 atoms): 36 to 153 s each on 16 vCPUs (AMD EPYC, Intel Xeon).", "rev-vdW-DF2 force constants of an adsorbate by finite differences in the DFT code (101 atoms): 426 s on 16 vCPUs (AMD EPYC)."]}